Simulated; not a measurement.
{"material": "amorphous Si₅₀B₃₄Zr₁₆ oxynitride with 5% N", "family": "silicate glasses and oxynitrides", "design": {"base": "Si", "second": "B", "second_percent": 34, "third": "Zr", "third_percent": 16, "fourth": null, "fourth_percent": 0, "nitrogen": 5}, "nominal_atomic_percent": {"B": 12.21, "N": 3.2, "O": 60.89, "Si": 17.95, "Zr": 5.74}, "method": "One cell of this glass, which learned potentials quenched from the melt and DFT then relaxed. One cell's values scatter about the glass's. Springs kept the hot anions from pairing. So fast a quench leaves more disorder than a real glass has, and the composition may really crystallise or unmix. VASP then calculated the cells in r²SCAN+rVV10 at one k-point, without spin. A cell counts as relaxed if no force is over 0.15 eV/Å. A learned potential proposes how the ions follow a strain or a field, and directions in which it slides are pinned. That can leave one cell's modulus a fifth too high. The moduli are Voigt's averages, an upper bound. Neighbours are counted within 1.32 times the cation's usual distance to its three nearest anions, and their means are over the cations. The mean bond length averages each kind of bond's median. The formation energy is from the elements' crystals and molecules, whose runs had their own cutoff and k-meshes, with no correction. The electrons' responses are plain r²SCAN's. The spectrum is of independent electrons on a finer mesh, with the empty bands raised by HSE06's shift. Tauc's line is fitted where α is 30,000 to 200,000 per cm, and no gap is given where it ends well below the cells' lowest transitions. The index is at 633 nm, from ε∞ in a finite field, with that spectrum's dispersion.", "check_against_measurements": {"summary": "Against measurements on dense films and bulk glasses of oxides and oxynitrides, this method's mean error, and its root-mean-square error in a change, were: density 1% low and 5% (45 cases); Young's modulus 18% low and 21% (29 cases); index 1% high and 3% (34 cases); dielectric constant κ 3% low and 37% (76 cases); Tauc gap 13% low and 23% (31 cases, and 1 with no value). Over amorphous materials of all sorts, they were 1% high and 2% for 50 bond lengths, and 1% high and 13% for 53 coordination numbers. No formation energy or thermal conductivity was compared.", "properties": {"density": {"bar": "met", "least_change_taken_as_resolved": "12%"}, "Young's modulus": {"bar": "missed, with an error in a change of 21% (23% among films), against a bar of 11% and 64% for predicting no change", "least_change_taken_as_resolved": "26%"}, "refractive index": {"bar": "missed, with an error in a change of 4.1% among films, against a bar of 3.5% and 19% for predicting no change", "least_change_taken_as_resolved": "7%"}, "dielectric constant κ": {"bar": "missed, with an error in a change of 37% (45% among films), against a bar of 15% and 90% for predicting no change", "least_change_taken_as_resolved": "57%"}, "Tauc gap": {"bar": "missed, with an error in a change of 23%, against a bar of 9% and 39% for predicting no change", "least_change_taken_as_resolved": "26%"}, "mean bond length": {"bar": "missed, with an error in a change of 2.7% among films, against a bar of 2% and 22% for predicting no change", "least_change_taken_as_resolved": "4%"}, "mean coordination number": {"bar": "missed, with an error in a change of 13% (15% among films), against a bar of 10% and 69% for predicting no change", "least_change_taken_as_resolved": "17%"}}}, "atoms_in_the_cell": {"B": 13, "N": 3, "O": 61, "Si": 18, "Zr": 5}, "density_g_per_cm3": 2.472, "youngs_modulus_gpa": 53.159, "mean_coordination": 3.861, "mean_bond_length_angstrom": 1.631, "formation_energy_ev_per_atom": -2.774, "bulk_modulus_gpa": 31.077, "shear_modulus_gpa": 21.878, "failures": [], "structure_from_the_learned_potential": {"cubic_cell_side_angstrom": 11.21, "positions_angstrom": {"B": [[10.289, 8.347, 6.166], [2.72, 0.042, 4.58], [7.509, 4.15, 2.256], [4.896, 3.66, 10.826], [3.856, 9.251, 3.33], [5.13, 0.334, 4.25], [11.099, 3.958, 4.955], [4.169, 3.87, 3.992], [3.526, 8.25, 6.913], [2.583, 7.734, 4.844], [9.817, 5.163, 8.37], [9.808, 4.636, 3.09], [10.98, 5.962, 6.426]], "N": [[7.179, 2.798, 1.854], [8.027, 3.265, 10.481], [2.202, 0.844, 3.455]], "O": [[4.03, 10.688, 4.227], [3.321, 8.987, 11.053], [7.358, 8.215, 1.852], [5.536, 4.59, 10.101], [6.582, 5.005, 2.731], [3.702, 8.317, 4.37], [4.615, 7.479, 6.994], [2.654, 9.529, 2.623], [11.07, 5.01, 2.503], [7.145, 9.539, 4.18], [5.039, 9.12, 2.605], [5.895, 0.621, 3.168], [1.375, 2.878, 2.023], [3.429, 9.511, 7.563], [9.276, 9.056, 5.599], [3.302, 6.424, 10.185], [0.897, 8.36, 0.751], [4.581, 5.109, 4.375], [5.462, 7.481, 0.21], [2.401, 7.841, 6.227], [5.513, 8.956, 8.88], [5.281, 0.964, 5.441], [8.811, 4.61, 2.23], [0.37, 4.865, 5.819], [10.555, 3.295, 0.457], [5.437, 2.443, 11.086], [10.412, 2.399, 9.275], [9.86, 9.857, 0.395], [9.805, 4.245, 4.403], [7.512, 8.914, 10.499], [10.519, 8.075, 2.524], [1.678, 7.132, 4.037], [9.113, 0.222, 8.703], [2.111, 10.942, 5.69], [6.962, 8.618, 6.703], [3.176, 6.621, 1.321], [0.487, 2.833, 4.508], [10.824, 5.847, 7.786], [7.583, 11.105, 6.191], [6.751, 2.329, 7.134], [9.527, 2.268, 6.795], [4.989, 2.925, 3.487], [2.839, 3.569, 4.099], [9.88, 4.952, 9.746], [2.296, 0.065, 0.649], [10.53, 7.039, 5.747], [7.785, 6.377, 11.139], [7.431, 0.71, 0.086], [8.651, 4.767, 7.783], [0.306, 10.55, 2.209], [3.858, 11.027, 9.698], [3.641, 3.979, 0.174], [6.201, 7.186, 4.038], [7.057, 5.074, 5.382], [7.469, 2.45, 4.435], [1.454, 10.153, 9.483], [0.242, 0.698, 7.577], [11.1, 8.931, 7.073], [1.321, 5.147, 0.544], [6.688, 6.608, 8.42], [5.535, 0.121, 7.832]], "Si": [[6.42, 2.181, 3.251], [6.353, 0.855, 6.659], [10.9, 9.249, 1.431], [1.77, 2.483, 3.562], [1.884, 10.901, 2.183], [6.016, 7.865, 7.763], [9.674, 3.389, 10.299], [7.062, 7.76, 0.319], [0.472, 3.973, 1.316], [2.903, 5.397, 0.168], [6.436, 8.504, 3.149], [2.628, 10.364, 10.556], [7.756, 9.573, 5.677], [10.064, 1.383, 8.029], [6.137, 5.601, 4.196], [7.045, 2.272, 0.223], [3.896, 7.55, 0.061], [4.623, 10.241, 8.532]], "Zr": [[1.241, 10.276, 7.466], [8.515, 10.576, 10.399], [0.964, 7.006, 2.226], [8.026, 3.43, 6.091], [7.369, 5.175, 9.631]]}}, "structure_relaxed_by_dft": {"cubic_cell_side_angstrom": 11.25, "positions_angstrom": {"B": [[10.333, 8.363, 6.156], [2.73, 0.054, 4.566], [7.513, 4.169, 2.27], [4.915, 3.688, 10.909], [3.863, 9.291, 3.338], [5.173, 0.294, 4.275], [11.171, 3.947, 4.982], [4.194, 3.883, 3.998], [3.553, 8.322, 6.911], [2.571, 7.792, 4.861], [9.81, 5.166, 8.38], [9.836, 4.634, 3.138], [11.038, 5.96, 6.44]], "N": [[7.198, 2.805, 1.884], [8.027, 3.274, 10.531], [2.222, 0.85, 3.433]], "O": [[4.041, 10.723, 4.221], [3.338, 9.029, 11.099], [7.37, 8.242, 1.864], [5.552, 4.609, 10.158], [6.566, 5.029, 2.703], [3.698, 8.36, 4.381], [4.624, 7.522, 6.998], [2.659, 9.575, 2.624], [11.092, 5.019, 2.54], [7.128, 9.565, 4.212], [5.047, 9.138, 2.61], [5.928, 0.613, 3.192], [1.326, 2.878, 2.018], [3.492, 9.596, 7.545], [9.278, 9.01, 5.589], [3.294, 6.457, 10.253], [0.888, 8.397, 0.746], [4.583, 5.138, 4.363], [5.467, 7.505, 0.223], [2.404, 7.931, 6.249], [5.509, 8.954, 8.923], [5.338, 0.862, 5.495], [8.816, 4.63, 2.31], [0.402, 4.874, 5.823], [10.556, 3.365, 0.461], [5.448, 2.463, 11.165], [10.437, 2.427, 9.326], [9.899, 9.922, 0.373], [9.862, 4.215, 4.444], [7.515, 8.961, 10.552], [10.555, 8.154, 2.541], [1.66, 7.187, 4.06], [9.132, 0.256, 8.738], [2.119, 11.015, 5.686], [6.977, 8.656, 6.742], [3.173, 6.669, 1.352], [0.525, 2.823, 4.538], [10.835, 5.816, 7.791], [7.667, 11.118, 6.215], [6.811, 2.313, 7.137], [9.596, 2.295, 6.83], [5.057, 2.921, 3.605], [2.859, 3.581, 4.016], [9.848, 4.973, 9.765], [2.314, 0.064, 0.619], [10.604, 7.051, 5.771], [7.794, 6.409, 11.171], [7.451, 0.712, 0.116], [8.643, 4.771, 7.792], [0.323, 10.611, 2.18], [3.908, 11.062, 9.726], [3.671, 4.033, 0.241], [6.218, 7.204, 4.051], [7.08, 5.044, 5.345], [7.547, 2.401, 4.457], [1.51, 10.177, 9.47], [0.257, 0.704, 7.646], [11.138, 9.006, 7.035], [1.322, 5.168, 0.579], [6.695, 6.625, 8.438], [5.655, 0.093, 7.907]], "Si": [[6.468, 2.166, 3.288], [6.434, 0.82, 6.694], [10.938, 9.31, 1.418], [1.774, 2.482, 3.544], [1.905, 10.95, 2.159], [6.024, 7.886, 7.783], [9.674, 3.411, 10.341], [7.068, 7.793, 0.326], [0.445, 4.004, 1.332], [2.903, 5.435, 0.208], [6.445, 8.527, 3.164], [2.661, 10.401, 10.568], [7.783, 9.581, 5.693], [10.114, 1.402, 8.075], [6.146, 5.616, 4.182], [7.06, 2.282, 0.251], [3.899, 7.589, 0.083], [4.676, 10.278, 8.559]], "Zr": [[1.265, 10.324, 7.453], [8.522, 10.629, 10.435], [0.941, 7.062, 2.246], [8.08, 3.423, 6.09], [7.373, 5.198, 9.667]]}}, "run_times": ["melt and quench on the learned potential PET-MAD-S 1.6 (with VASP's single points, to correct its pressure), 6 runs (98 to 103 atoms): 3,060 to 5,364 s each on 4 vCPUs (AMD EPYC, Intel Xeon).", "r²SCAN+rVV10 relaxation in VASP, 6 runs (98 to 103 atoms): 266 to 481 s each on 16 vCPUs (AMD EPYC, Intel Xeon).", "r²SCAN response to a field in VASP, 4 runs (98 to 103 atoms): 816 to 2,800 s each on 16 vCPUs (AMD EPYC, Intel Xeon).", "r²SCAN+rVV10 force constants in VASP, 4 runs (98 to 103 atoms): 631 to 832 s each on 16 vCPUs (AMD EPYC).", "r²SCAN+rVV10 elastic constants in VASP, 4 runs (98 to 103 atoms): 970 to 1,304 s each on 16 vCPUs (AMD EPYC).", "HSE06 levels in VASP, 4 runs (98 to 103 atoms): 112 to 208 s each on 16 vCPUs (AMD EPYC, Intel Xeon).", "r²SCAN optical spectrum in VASP, 4 runs (98 to 103 atoms): 534 to 1,585 s each on 16 vCPUs (AMD EPYC).", "r²SCAN response to a field in VASP (again, by damped steps, as the Born charges had missed their sum rule), 2 runs (98 to 103 atoms): 1,244 to 2,448 s each on 16 vCPUs (AMD EPYC, Intel Xeon).", "r²SCAN+rVV10 elastic constants in VASP, with no result, 2 runs: 772 to 781 s each on 16 vCPUs (AMD EPYC)."]}